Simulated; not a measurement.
{"formula": "Hf2Pd9Bi", "space_group": "P4/mmm", "property": "relaxed structure and formation energy", "method": {"name": "r²SCAN", "program": "our DFT code", "known_error": "On alloys and other crystals with few anions or none in our tests, it missed measured formation enthalpies by 0.05 eV per atom and volumes by 1.5% on average. Its competing phases and elements may have used any of our builds. Put on one zero, their energies agreed within 0.13 meV per atom in nine of ten, but about one magnetic run in fifty ended in another state."}, "notes": ["A learned potential took the relaxation's first steps, and DFT finished it. No distortion of lower symmetry was looked for, except any that an order of spins or orbitals brings, so the crystal may be unstable against one.", "The values with spin–orbit coupling rest on a further run, with no atom moved. All the others leave it out. In our tests on six compounds, our DFT code and VASP differed by 0.01 eV per atom on average in the coupling's effect on the formation energy.", "The hull is built from a list of measured and predicted phases of these elements, in the same method. Most of those were relaxed by a learned potential and then loosely by DFT, which in a few left the potential's cell as it was.", "In our tests the cohesive energies of 22 transition metals missed by 0.4 eV per atom on average, and a compound carries its elements' errors in proportion.", "Without spin–orbit coupling, which lowers free atoms of Tl, Pb, Bi and Po, the cohesive energy is too high.", "The states at the Fermi level are averaged over about 0.1 eV.", "A label such as Pd1 counts that element's sites, in the structure's order.", "The formation energy is relative to hcp Hf, fcc Pd (ferromagnetic in r²SCAN, unlike the real metal; the moments lower that metal by about 10 meV per Pd atom) and rhombohedral Bi.", "Our list of phases has no other structure of this formula, so none was compared."], "structure": {"cell": {"a": 4.011, "c": 12.143}, "sites": [["Hf", "2g", 0, 0, 0.3368], ["Pd", "1c", 0.5, 0.5, 0], ["Pd", "2e", 0, 0.5, 0.5], ["Pd", "2h", 0.5, 0.5, 0.3382], ["Pd", "4i", 0, 0.5, 0.1787], ["Bi", "1a", 0, 0, 0]], "relaxed_in": "r²SCAN", "before_relaxation": {"source": "a calculated one from the Alexandria database", "space_group": "P4/mmm", "cell": {"a": 4.045, "c": 12.233}, "sites": [["Hf", "2g", 0, 0, 0.337], ["Pd", "1c", 0.5, 0.5, 0], ["Pd", "2e", 0, 0.5, 0.5], ["Pd", "2h", 0.5, 0.5, 0.3378], ["Pd", "4i", 0, 0.5, 0.1786], ["Bi", "1a", 0, 0, 0]]}}, "values": {"formation_energy_eV_per_atom": -0.663, "energy_above_hull_meV_per_atom": 5, "cohesive_energy_eV_per_atom": 4.99, "band_gap_eV": 0.0, "states_at_fermi_level_per_eV_per_atom": 0.28, "unenhanced_sommerfeld_coefficient_mJ_per_K2_per_mol_of_atoms": 0.67, "density_g_per_cm3": 12.95, "volume_Å3_per_atom": 16.28, "magnetic_order": "none", "formation_energy_with_spin_orbit_eV_per_atom": -0.65, "band_gap_with_spin_orbit_eV": 0.0, "states_at_fermi_level_with_spin_orbit_per_eV_per_atom": 0.24, "dimensions_of_bonding": 3, "is_polar": false, "nearest_neighbours_Å": {"Hf–Pd": 2.78, "Pd–Pd": 2.79, "Pd–Bi": 2.84}, "neighbours": {"Hf": "12 Pd (4 at 2.78, 4 at 2.82 and 4 at 2.84 Å) [cuboctahedron]", "Pd1": "4 Bi at 2.84 Å and 8 Pd at 2.95 Å [cuboctahedron]", "Pd2": "8 Pd (4 at 2.81 and 4 at 2.84 Å) and 4 Hf at 2.82 Å [cuboctahedron]", "Pd3": "8 Pd (4 at 2.79 and 4 at 2.81 Å) and 4 Hf at 2.84 Å [cuboctahedron]", "Pd4": "2 Hf at 2.78 Å, 8 Pd (2 at 2.79, 4 at 2.84 and 2 at 2.95 Å) and 2 Bi at 2.95 Å [cuboctahedron]", "Bi": "12 Pd (4 at 2.84 and 8 at 2.95 Å) [cuboctahedron]"}, "shortest_distances_of_other_pairs_Å": {"Hf–Hf": 3.96}, "lowest_mixture_of_other_formulas": [{"formula": "HfPd3", "space_group": "P6_3/mmc", "share_of_atoms": 0.583, "formation_energy_eV_per_atom": -0.881, "structure_is_from": "the Materials Project"}, {"formula": "Pd5Bi2", "space_group": "C2/m", "share_of_atoms": 0.292, "formation_energy_eV_per_atom": -0.256, "structure_is_from": "the Materials Project"}, {"formula": "HfPd5", "space_group": "Cmmm", "share_of_atoms": 0.125, "formation_energy_eV_per_atom": -0.64, "structure_is_from": "the Materials Project"}], "energy_above_that_mixture_meV_per_atom": 5}, "notes_on_the_results": {"notes": ["The relaxed crystal is itself among the listed phases, one from Alexandria.", "No lower state came from starting with parallel spins."]}, "run_times": {"relaxation_and_ground_state": ["The learned potential PET-MAD, first guess at the structure, which DFT may not use (12 atoms): 13 s on 4 vCPUs (AMD EPYC).", "Our DFT code, r²SCAN single point, 5 runs (12 atoms): from 11 s (144 k-points, light settings) to 27 s (432 k-points) on 4 vCPUs (AMD EPYC), summing to 87 s.", "Our DFT code, r²SCAN relaxation (12 atoms, 243 k-points, 5 steps): 12 s on 16 vCPUs (AMD EPYC).", "Our DFT code, r²SCAN single point with band energies (12 atoms, 256 k-points, bands at 115 k-points): 18 s on 16 vCPUs (Intel Xeon).", "Our DFT code, r²SCAN single point with density of states (12 atoms, 147 k-points, 1,176-point k-mesh for the density of states): 13 s on 16 vCPUs (AMD EPYC).", "Our DFT code, r²SCAN+SOC single point with density of states (12 atoms, 147 k-points, 1,176-point k-mesh for the density of states): 48 s on 16 vCPUs (AMD EPYC).", "Together these used 31 vCPU-minutes."]}}